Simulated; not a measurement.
{"material": "ZrCr₂ on Si(001)", "family": "metallic compounds on silicon and germanium", "design": {"semiconductor": "Si", "face": "(001)", "contact": "ZrCr2"}, "name": "ZrCr₂ on Si(001)", "semiconductor": "Si", "semiconductor_face": "(001)", "contact": "ZrCr2", "contact_structure": "relaxed from COD 1524738", "contact_space_group": "Fd-3m", "spin": "none, so any magnetic order is left out", "terminating_element": null, "segregated_element": null, "method": "Periodic cells of alternating semiconductor and contact, each with two interfaces and its own orientation of the contact, which takes the strain. The learned potential PET-MAD chose each cell's endings and arrangement. Our DFT code then relaxed all but the semiconductor's middle in r²SCAN (PAW, 480 eV). A barrier joins r²SCAN's Fermi level to the bulk's HSE06 band edges through the electrostatic potential in that middle, with spin–orbit coupling in the valence edge. It and the interface energy are means of the cell's two interfaces. The interface energy is against the bulk semiconductor and the strained contact, whose strain energy is the learned potential's, at the chemical potentials given, which are in the middle of any range that is left free, and against the pure element for any added atoms. That with no reservoir has each cell at the potentials that favour it least, of those that the two crystals allow. A relaxation has settled once its forces are under 0.12 eV/Å and the next step promises under 0.03 eV, or once they are under 0.35 eV/Å and two steps have gained under 0.03 eV.", "check_against_measurements": {"summary": "This method failed its comparison with measurements on such contacts. Against published barriers of 12 compound contacts on Si and Ge, half of them sputtered nitrides and most with one reading, it was 0.30 eV off (root mean square). The difference between two contacts was 0.36 eV off, which is worse than the 0.26 eV of predicting none, and had the right sign in only 7 of 18 pairs that differ by 0.2 eV or more. Three of the nitrides, including the worst miss, had an amorphous layer at the interface, which the calculation lacks, but it fails without them too. SiGe and interface energies are unchecked. So these values are this method's, and aren't known to be a real contact's.", "properties": {}}, "notes": ["every interface is clean and at 0 K; the search lets the outer 3 to 4 Å of each crystal mix, which for a reactive metal can take up most or all of the contact, as that may be only 11 Å thick", "the search is short and can miss the lowest arrangement, and the barriers have no image lowering or band bending", "the k-mesh is shifted to leave out the zone's centre, so states at a band's very edge aren't sampled; a negative barrier means that the Fermi level lies in the band, and its size is rough", "VASP supplied the band edges' small steps from the k-mesh to the true extrema, and the spin–orbit shift"], "caution": "Some of these results are doubtful; see the notes after them.", "electron_barrier_eV": 0.46, "hole_barrier_eV": 0.66, "hse06_band_gap_eV": 1.12, "interface_energy_J_per_m2": 0.22, "interface_energy_with_no_reservoir_J_per_m2": 0.22, "values_are": "means over the cells", "cells_without_a_result": 0, "barrier_standard_error_eV": 0.14, "barrier_standard_error_is": "from the 0.14 eV by which such a contact's cells usually scatter", "chemical_potentials_against_the_elements_eV": {"Si": 0.0, "Zr": 0.0, "Cr": 0.0}, "cells": [{"contact_face": "(100)", "contact_strains_percent": [-3.2, -3.2], "area_angstrom2": 118.4, "formula": "Cr68Si126Zr36", "electron_barrier_eV": 0.46, "hole_barrier_eV": 0.66, "interface_energy_J_per_m2": 0.22, "rough_electron_barriers_at_the_semiconductors_upper_and_lower_faces_from_the_field_in_its_middle_eV": [0.51, 0.41], "depth_of_the_deepest_atom_whose_bonding_differs_from_the_bulks_angstrom": 5.4, "k_mesh": [4, 4, 1], "largest_force_eV_per_angstrom": 0.063, "relaxation_settled": true, "thickest_mixed_layer_angstrom": 2.2, "contact_atoms": 104, "contact_atoms_over_3.6_angstrom_from_the_semiconductors": 55, "structure_from_the_learned_potential": {"lattice_angstrom": [[7.693, 7.693, 0.0], [-7.693, 7.693, 0.0], [0.55, -2.524, 33.143]], "species": ["Zr", "Zr", "Zr", "Zr", "Zr", "Cr", "Cr", "Cr", "Cr", "Cr", "Cr", "Cr", "Cr", "Cr", "Cr", "Zr", "Zr", "Zr", "Zr", "Zr", "Si", "Si", "Si", "Cr", "Cr", "Cr", "Cr", "Si", "Si", "Si", "Cr", "Si", "Si", "Cr", "Cr", "Si", "Si", "Si", "Si", "Zr", "Si", "Si", "Si", "Si", "Si", "Si", "Si", "Si", "Si", "Si", "Si", "Si", "Si", "Si", "Si", "Si", "Si", "Si", "Si", "Si", "Si", "Si", "Si", "Si", "Si", "Si", "Si", "Si", "Si", "Si", "Si", "Si", "Si", "Si", "Si", "Si", "Si", "Si", "Si", "Si", "Si", "Si", "Si", "Si", "Si", "Si", "Si", "Si", "Si", "Si", "Si", "Si", "Si", "Si", "Si", "Si", "Si", "Si", "Si", "Si", "Si", "Si", "Si", "Si", "Si", "Si", "Si", "Si", "Si", "Si", "Si", "Si", "Si", "Si", "Si", "Si", "Si", "Si", "Si", "Si", "Si", "Si", "Si", "Si", "Si", "Si", "Si", "Si", "Si", "Si", "Si", "Si", "Si", "Si", "Si", "Si", "Si", "Si", "Si", "Si", "Si", "Zr", "Si", "Si", "Si", "Cr", "Si", "Si", "Si", "Si", "Si", "Si", "Si", "Si", "Si", "Zr", "Zr", "Zr", "Zr", "Si", "Cr", "Cr", "Cr", "Cr", "Cr", "Cr", "Cr", "Cr", "Cr", "Cr", "Zr", "Zr", "Zr", "Zr", "Zr", "Cr", "Cr", "Cr", "Cr", "Cr", "Cr", "Cr", "Cr", "Cr", "Cr", "Zr", "Zr", "Zr", "Zr", "Zr", "Cr", "Cr", "Cr", "Cr", "Cr", "Cr", "Cr", "Cr", "Cr", "Cr", "Zr", "Zr", "Zr", "Zr", "Zr", "Cr", "Cr", "Cr", "Cr", "Cr", "Cr", "Cr", "Cr", "Cr", "Cr", "Zr", "Zr", "Zr", "Zr", "Zr", "Cr", "Cr", "Cr", "Cr", "Cr", "Cr", "Cr", "Cr", "Cr", "Cr"], "cartesian_positions_angstrom": [[0.173, 13.147, -13.556], [-1.359, 8.466, -13.568], [-2.885, 3.845, -13.533], [1.749, 2.346, -13.541], [3.227, 6.984, -13.431], [5.165, 5.092, -12.733], [-3.278, 10.5, -12.736], [-4.794, 5.843, -12.687], [-3.965, 8.173, -12.7], [0.582, 6.497, -12.645], [-0.185, 4.232, -12.649], [5.897, 7.384, -12.616], [1.303, 8.823, -12.629], [2.08, 11.17, -12.619], [-0.999, 2.0, -12.55], [-2.078, 6.094, -11.748], [2.474, 4.58, -11.683], [-0.757, 10.734, -11.657], [-6.696, 7.869, -11.631], [3.959, 9.302, -11.407], [1.226, 12.879, -11.044], [-3.945, 4.278, -11.046], [-0.261, 8.028, -10.959], [-1.071, 13.627, -10.887], [-4.023, 9.624, -10.717], [0.31, 2.783, -10.685], [4.219, 6.537, -10.618], [-4.381, 7.088, -10.603], [1.448, 9.938, -10.546], [-2.886, 11.883, -10.519], [1.992, 7.28, -10.555], [6.36, 8.411, -10.452], [0.215, 5.279, -10.426], [-1.695, 3.62, -10.327], [-2.354, 8.051, -9.986], [-2.124, 10.085, -9.064], [-5.784, 9.52, -9.04], [-2.771, 5.723, -9.043], [2.491, 5.646, -8.912], [0.051, 11.884, -8.913], [5.115, 9.582, -8.744], [2.681, 9.439, -8.662], [-5.276, 5.701, -8.738], [5.604, 5.98, -8.703], [-1.856, 3.94, -7.692], [1.957, 3.74, -7.611], [-2.003, 7.707, -7.661], [1.926, 7.53, -7.556], [-5.776, 7.692, -7.508], [2.117, 11.4, -7.342], [5.718, 7.812, -7.316], [-2.06, 11.658, -7.321], [0.023, 0.01, -6.11], [0.03, 3.869, -6.218], [4.032, 11.545, -6.095], [-3.841, 7.706, -6.153], [-3.966, 11.527, -6.058], [3.778, 7.675, -6.068], [-0.053, 7.676, -6.229], [0.028, 11.534, -6.078], [0.0, 1.923, -4.76], [0.0, 5.77, -4.76], [-3.846, 5.77, -4.76], [-3.846, 9.616, -4.76], [3.846, 5.77, -4.76], [3.846, 9.616, -4.76], [0.0, 9.616, -4.76], [0.0, 13.462, -4.76], [-5.77, 5.77, -3.4], [1.923, 1.923, -3.4], [-1.923, 1.923, -3.4], [-1.923, 5.77, -3.4], [-1.923, 9.616, -3.4], [5.77, 5.77, -3.4], [1.923, 5.77, -3.4], [1.923, 9.616, -3.4], [-5.77, 7.693, -2.04], [1.923, 3.846, -2.04], [-1.923, 3.846, -2.04], [-1.923, 7.693, -2.04], [-1.923, 11.539, -2.04], [5.77, 7.693, -2.04], [1.923, 7.693, -2.04], [1.923, 11.539, -2.04], [3.846, 11.539, -0.68], [-3.846, 7.693, -0.68], [0.0, 0.0, -0.68], [0.0, 3.846, -0.68], [0.0, 7.693, -0.68], [0.0, 11.539, -0.68], [3.846, 3.846, -0.68], [3.846, 7.693, -0.68], [-3.846, 5.77, 0.68], [-3.846, 9.616, 0.68], [0.0, 1.923, 0.68], [0.0, 5.77, 0.68], [0.0, 9.616, 0.68], [0.0, 13.462, 0.68], [3.846, 5.77, 0.68], [3.846, 9.616, 0.68], [-1.923, 1.923, 2.04], [-1.923, 5.77, 2.04], [1.923, 13.462, 2.04], [-5.77, 9.616, 2.04], [1.923, 5.77, 2.04], [1.923, 9.616, 2.04], [-1.923, 9.616, 2.04], [5.77, 5.77, 2.04], [-1.923, 3.846, 3.4], [-1.923, 7.693, 3.4], [-5.77, 7.693, 3.4], [1.923, 3.846, 3.4], [1.923, 7.693, 3.4], [1.923, 11.539, 3.4], [-1.923, 11.539, 3.4], [5.77, 7.693, 3.4], [0.0, 0.0, 4.76], [0.0, 3.846, 4.76], [-3.846, 3.846, 4.76], [-3.846, 7.693, 4.76], [3.846, 3.846, 4.76], [3.846, 7.693, 4.76], [0.0, 7.693, 4.76], [0.0, 11.539, 4.76], [0.031, 1.933, 6.164], [0.068, 5.758, 6.113], [-3.882, 5.746, 6.15], [-3.892, 9.64, 6.183], [3.818, 5.715, 6.176], [3.827, 9.685, 6.166], [0.071, 9.677, 6.177], [0.017, 13.41, 6.074], [-2.68, 7.493, 7.532], [-1.901, 2.626, 7.344], [-1.904, 10.296, 7.32], [-1.879, 12.792, 7.312], [1.864, 12.873, 7.399], [-1.89, 5.102, 7.36], [1.949, 10.333, 7.532], [1.957, 5.407, 7.638], [1.9, 2.169, 7.618], [-0.157, 6.907, 8.725], [2.556, 7.332, 9.148], [-2.135, 8.955, 9.254], [-1.061, 13.959, 9.177], [1.013, 3.755, 9.23], [-5.032, 8.653, 9.55], [-5.792, 6.334, 9.54], [0.313, 9.425, 9.684], [3.321, 3.416, 9.647], [1.079, 11.708, 9.647], [-1.949, 2.506, 9.683], [4.128, 5.637, 9.822], [4.938, 7.934, 9.803], [-1.154, 4.805, 9.783], [3.027, 9.852, 10.172], [-1.64, 11.434, 10.07], [0.017, 0.718, 10.231], [-3.114, 6.631, 10.196], [1.524, 5.252, 11.009], [1.159, 7.802, 11.241], [-1.18, 8.602, 11.354], [-3.503, 9.47, 11.226], [0.276, 13.322, 11.234], [2.669, 12.478, 11.286], [-2.8, 4.041, 11.332], [1.86, 2.602, 11.332], [3.332, 7.102, 11.485], [-0.344, 3.278, 11.373], [5.728, 6.361, 11.454], [0.702, 10.587, 12.184], [-5.419, 7.52, 12.14], [5.339, 9.07, 12.263], [-0.816, 5.985, 12.227], [3.845, 4.422, 12.322], [-2.726, 7.899, 13.086], [-1.957, 10.205, 13.118], [2.645, 8.698, 13.169], [3.399, 10.969, 13.149], [-0.411, 14.846, 13.147], [-1.194, 12.499, 13.16], [0.344, 1.734, 13.152], [-3.507, 5.613, 13.136], [1.875, 6.338, 13.245], [1.116, 4.064, 13.229], [4.582, 6.759, 14.135], [-4.646, 9.808, 14.038], [1.49, 12.908, 14.017], [-0.039, 8.289, 14.043], [-1.585, 3.677, 14.076], [-1.961, 6.363, 14.974], [4.2, 9.448, 15.017], [2.676, 4.809, 15.059], [-6.571, 7.891, 14.955], [-0.423, 10.989, 14.971], [0.331, 5.603, 15.028], [6.491, 8.677, 15.012], [-2.728, 11.746, 15.017], [-4.271, 7.131, 14.938], [1.873, 10.216, 14.974], [-0.801, 13.677, 15.922], [-2.343, 9.062, 15.88], [-3.895, 4.443, 15.892], [2.268, 7.531, 15.948], [0.736, 2.879, 15.916], [-0.421, 7.128, 16.828], [-1.967, 2.493, 16.845], [4.19, 5.616, 16.903], [-5.039, 8.648, 16.807], [1.115, 11.753, 16.815], [-1.19, 4.809, 16.833], [4.962, 7.893, 16.889], [-4.259, 10.991, 16.846], [-5.804, 6.365, 16.818], [0.339, 9.459, 16.827], [1.504, 5.2, 17.775], [-0.026, 0.564, 17.766], [-1.581, 11.4, 17.758], [-3.111, 6.751, 17.71], [3.031, 9.825, 17.773], [2.636, 12.544, 18.651], [1.098, 7.9, 18.694], [-0.404, 3.245, 18.65], [5.727, 6.355, 18.77], [-3.515, 9.486, 18.628], [-2.728, 4.045, 18.637], [3.41, 7.131, 18.744], [1.917, 2.495, 18.652], [0.374, 13.3, 18.692], [-1.169, 8.677, 18.614]]}, "structure_relaxed_in_r2scan": {"lattice_angstrom": [[7.693, 7.693, 0.0], [-7.693, 7.693, 0.0], [0.537, -2.55, 33.226]], "species": ["Zr", "Zr", "Zr", "Zr", "Zr", "Cr", "Cr", "Cr", "Cr", "Cr", "Cr", "Cr", "Cr", "Cr", "Cr", "Zr", "Zr", "Zr", "Zr", "Zr", "Si", "Si", "Si", "Cr", "Cr", "Cr", "Cr", "Si", "Si", "Si", "Cr", "Si", "Si", "Cr", "Cr", "Si", "Si", "Si", "Si", "Zr", "Si", "Si", "Si", "Si", "Si", "Si", "Si", "Si", "Si", "Si", "Si", "Si", "Si", "Si", "Si", "Si", "Si", "Si", "Si", "Si", "Si", "Si", "Si", "Si", "Si", "Si", "Si", "Si", "Si", "Si", "Si", "Si", "Si", "Si", "Si", "Si", "Si", "Si", "Si", "Si", "Si", "Si", "Si", "Si", "Si", "Si", "Si", "Si", "Si", "Si", "Si", "Si", "Si", "Si", "Si", "Si", "Si", "Si", "Si", "Si", "Si", "Si", "Si", "Si", "Si", "Si", "Si", "Si", "Si", "Si", "Si", "Si", "Si", "Si", "Si", "Si", "Si", "Si", "Si", "Si", "Si", "Si", "Si", "Si", "Si", "Si", "Si", "Si", "Si", "Si", "Si", "Si", "Si", "Si", "Si", "Si", "Si", "Si", "Si", "Si", "Si", "Zr", "Si", "Si", "Si", "Cr", "Si", "Si", "Si", "Si", "Si", "Si", "Si", "Si", "Si", "Zr", "Zr", "Zr", "Zr", "Si", "Cr", "Cr", "Cr", "Cr", "Cr", "Cr", "Cr", "Cr", "Cr", "Cr", "Zr", "Zr", "Zr", "Zr", "Zr", "Cr", "Cr", "Cr", "Cr", "Cr", "Cr", "Cr", "Cr", "Cr", "Cr", "Zr", "Zr", "Zr", "Zr", "Zr", "Cr", "Cr", "Cr", "Cr", "Cr", "Cr", "Cr", "Cr", "Cr", "Cr", "Zr", "Zr", "Zr", "Zr", "Zr", "Cr", "Cr", "Cr", "Cr", "Cr", "Cr", "Cr", "Cr", "Cr", "Cr", "Zr", "Zr", "Zr", "Zr", "Zr", "Cr", "Cr", "Cr", "Cr", "Cr", "Cr", "Cr", "Cr", "Cr", "Cr"], "cartesian_positions_angstrom": [[0.143, 13.124, -13.571], [-1.39, 8.436, -13.546], [-2.898, 3.803, -13.556], [1.705, 2.312, -13.548], [3.206, 6.964, -13.488], [5.141, 5.092, -12.762], [-3.293, 10.485, -12.769], [-4.812, 5.826, -12.715], [-3.999, 8.168, -12.742], [0.549, 6.473, -12.671], [-0.223, 4.201, -12.68], [5.867, 7.346, -12.648], [1.274, 8.793, -12.635], [2.05, 11.106, -12.672], [-0.986, 1.983, -12.56], [-2.123, 6.063, -11.75], [2.433, 4.58, -11.725], [-0.758, 10.744, -11.66], [-6.729, 7.83, -11.615], [3.95, 9.257, -11.447], [1.226, 12.848, -11.051], [-3.994, 4.226, -11.078], [-0.315, 7.984, -10.935], [-1.084, 13.604, -10.884], [-4.087, 9.653, -10.795], [0.302, 2.7, -10.797], [4.202, 6.512, -10.684], [-4.402, 7.106, -10.626], [1.464, 9.944, -10.551], [-2.919, 11.877, -10.556], [1.964, 7.233, -10.724], [6.332, 8.372, -10.448], [0.181, 5.225, -10.44], [-1.746, 3.645, -10.317], [-2.38, 8.048, -9.982], [-2.118, 10.123, -9.149], [-5.797, 9.516, -9.08], [-2.804, 5.727, -9.047], [2.49, 5.696, -8.946], [0.049, 11.904, -8.908], [5.064, 9.564, -8.778], [2.635, 9.456, -8.626], [-5.256, 5.663, -8.744], [5.607, 5.988, -8.717], [-1.849, 3.933, -7.699], [1.96, 3.758, -7.651], [-2.03, 7.664, -7.638], [1.916, 7.526, -7.524], [-5.81, 7.678, -7.554], [2.106, 11.389, -7.281], [5.701, 7.816, -7.312], [-2.054, 11.64, -7.325], [0.016, 0.015, -6.115], [0.043, 3.87, -6.222], [4.049, 11.55, -6.086], [-3.885, 7.7, -6.16], [-3.976, 11.526, -6.071], [3.768, 7.676, -6.052], [-0.071, 7.673, -6.216], [0.019, 11.531, -6.063], [0.0, 1.923, -4.76], [0.0, 5.77, -4.76], [-3.846, 5.77, -4.76], [-3.846, 9.616, -4.76], [3.846, 5.77, -4.76], [3.846, 9.616, -4.76], [0.0, 9.616, -4.76], [0.0, 13.462, -4.76], [-5.77, 5.77, -3.4], [1.923, 1.923, -3.4], [-1.923, 1.923, -3.4], [-1.923, 5.77, -3.4], [-1.923, 9.616, -3.4], [5.77, 5.77, -3.4], [1.923, 5.77, -3.4], [1.923, 9.616, -3.4], [-5.77, 7.693, -2.04], [1.923, 3.846, -2.04], [-1.923, 3.846, -2.04], [-1.923, 7.693, -2.04], [-1.923, 11.539, -2.04], [5.77, 7.693, -2.04], [1.923, 7.693, -2.04], [1.923, 11.539, -2.04], [3.846, 11.539, -0.68], [-3.846, 7.693, -0.68], [0.0, 0.0, -0.68], [0.0, 3.846, -0.68], [0.0, 7.693, -0.68], [0.0, 11.539, -0.68], [3.846, 3.846, -0.68], [3.846, 7.693, -0.68], [-3.846, 5.77, 0.68], [-3.846, 9.616, 0.68], [0.0, 1.923, 0.68], [0.0, 5.77, 0.68], [0.0, 9.616, 0.68], [0.0, 13.462, 0.68], [3.846, 5.77, 0.68], [3.846, 9.616, 0.68], [-1.923, 1.923, 2.04], [-1.923, 5.77, 2.04], [1.923, 13.462, 2.04], [-5.77, 9.616, 2.04], [1.923, 5.77, 2.04], [1.923, 9.616, 2.04], [-1.923, 9.616, 2.04], [5.77, 5.77, 2.04], [-1.923, 3.846, 3.4], [-1.923, 7.693, 3.4], [-5.77, 7.693, 3.4], [1.923, 3.846, 3.4], [1.923, 7.693, 3.4], [1.923, 11.539, 3.4], [-1.923, 11.539, 3.4], [5.77, 7.693, 3.4], [0.0, 0.0, 4.76], [0.0, 3.846, 4.76], [-3.846, 3.846, 4.76], [-3.846, 7.693, 4.76], [3.846, 3.846, 4.76], [3.846, 7.693, 4.76], [0.0, 7.693, 4.76], [0.0, 11.539, 4.76], [0.026, 1.924, 6.173], [0.118, 5.756, 6.129], [-3.839, 5.766, 6.152], [-3.886, 9.647, 6.149], [3.83, 5.706, 6.187], [3.819, 9.679, 6.172], [0.07, 9.683, 6.166], [0.028, 13.413, 6.068], [-2.418, 7.42, 7.45], [-1.919, 2.571, 7.369], [-1.91, 10.258, 7.308], [-1.868, 12.727, 7.314], [1.902, 12.871, 7.369], [-1.802, 5.008, 7.384], [1.931, 10.384, 7.524], [2.006, 5.372, 7.699], [1.919, 2.163, 7.609], [-0.091, 6.777, 8.825], [2.593, 7.295, 9.197], [-2.097, 8.874, 9.234], [-1.114, 13.882, 9.197], [0.962, 3.765, 9.173], [-5.106, 8.584, 9.568], [-5.808, 6.237, 9.537], [0.238, 9.325, 9.825], [3.218, 3.378, 9.711], [1.022, 11.599, 9.74], [-1.972, 2.434, 9.722], [4.104, 5.582, 9.879], [4.928, 7.865, 9.799], [-1.219, 4.732, 9.852], [2.99, 9.761, 10.204], [-1.693, 11.366, 10.109], [-0.021, 0.602, 10.267], [-3.138, 6.597, 10.21], [1.455, 5.164, 11.048], [1.126, 7.722, 11.361], [-1.312, 8.575, 11.477], [-3.541, 9.39, 11.221], [0.24, 13.273, 11.323], [2.639, 12.424, 11.332], [-2.878, 3.969, 11.369], [1.807, 2.516, 11.405], [3.31, 7.058, 11.555], [-0.335, 3.195, 11.398], [5.749, 6.269, 11.5], [0.666, 10.521, 12.267], [-5.439, 7.458, 12.186], [5.318, 8.992, 12.283], [-0.874, 5.909, 12.297], [3.791, 4.351, 12.378], [-2.777, 7.829, 13.14], [-1.997, 10.148, 13.202], [2.618, 8.621, 13.234], [3.366, 10.893, 13.189], [-0.432, 14.767, 13.192], [-1.234, 12.418, 13.236], [0.323, 1.667, 13.213], [-3.55, 5.537, 13.18], [1.828, 6.27, 13.314], [1.073, 3.99, 13.302], [4.558, 6.686, 14.167], [-4.679, 9.743, 14.103], [1.466, 12.836, 14.076], [-0.085, 8.213, 14.122], [-1.627, 3.603, 14.117], [-2.006, 6.293, 15.047], [4.161, 9.371, 15.048], [2.626, 4.753, 15.097], [-6.597, 7.83, 15.016], [-0.445, 10.92, 15.054], [0.278, 5.534, 15.086], [6.47, 8.606, 15.045], [-2.76, 11.678, 15.068], [-4.299, 7.056, 14.998], [1.841, 10.142, 15.038], [-0.825, 13.614, 15.972], [-2.379, 8.99, 15.951], [-3.933, 4.368, 15.955], [2.234, 7.461, 15.998], [0.693, 2.821, 15.967], [-0.455, 7.068, 16.914], [-1.999, 2.432, 16.896], [4.155, 5.541, 16.921], [-5.076, 8.584, 16.858], [1.076, 11.685, 16.891], [-1.235, 4.756, 16.9], [4.938, 7.836, 16.92], [-4.298, 10.923, 16.889], [-5.838, 6.3, 16.878], [0.302, 9.385, 16.905], [1.461, 5.138, 17.842], [-0.06, 0.514, 17.829], [-1.622, 11.338, 17.822], [-3.154, 6.682, 17.788], [2.998, 9.757, 17.842], [2.603, 12.475, 18.721], [1.073, 7.829, 18.764], [-0.438, 3.201, 18.724], [5.708, 6.3, 18.798], [-3.558, 9.416, 18.68], [-2.754, 3.973, 18.699], [3.407, 7.062, 18.765], [1.878, 2.433, 18.699], [0.319, 13.24, 18.754], [-1.212, 8.615, 18.71]]}}], "notes_on_the_results": {"notes": ["in its cell the two crystals have mixed, so the interface isn't abrupt: the barrier there is that of the mixed layer found, and not of the contact's own crystal and face, and the interface energy includes the heat of that reaction, as far as this thin cell and short search let it go"]}, "run_times": ["structure search with the learned potential PET-MAD (230 atoms): 1,105 s on 16 vCPUs (AMD EPYC).", "r²SCAN relaxation in our DFT code (230 atoms): 506 s on 16 vCPUs (AMD EPYC).", "r²SCAN single point in our DFT code (230 atoms): 818 s on 60 vCPUs (AMD EPYC)."]}